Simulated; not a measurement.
{"formula": "ThIrSi3", "space_group": "I4mm", "property": "relaxed structure and formation energy", "method": {"name": "r²SCAN", "program": "our DFT code", "known_error": "On alloys and other crystals with few anions or none in our tests, it missed measured formation enthalpies by 0.05 eV per atom and volumes by 1.5% on average. Its competing phases and elements may have used one too. Put on one zero, their energies agreed within 0.13 meV per atom in nine of ten, but about one magnetic run in fifty ended in another state."}, "notes": ["A learned potential took the relaxation's first steps, and DFT finished it. No distortion of lower symmetry was looked for, except any that an order of spins or orbitals brings, so the crystal may be unstable against one.", "The values with spin–orbit coupling rest on a further run, with no atom moved. All the others leave it out. In our tests on ThN and ThTe, the coupling raised the formation energy by 0.01 eV per atom in our DFT code, but by 0.06 and 0.03 in VASP.", "The hull is built from a list of measured and predicted phases of these elements, in the same method. Most of those were relaxed by a learned potential and then loosely by DFT, which in a few left the potential's cell as it was.", "In our tests the cohesive energies of 22 transition metals missed by 0.4 eV per atom on average, and a compound carries its elements' errors in proportion.", "In our tests the cohesive energies of Th to Cm missed by up to 1 eV per atom.", "The states at the Fermi level are averaged over about 0.1 eV.", "A label such as Si1 counts that element's sites, in the structure's order.", "The formation energy is relative to fcc Th, fcc Ir and diamond Si.", "Our list of phases has no other structure of this formula, so none was compared.", "Thorium has no stable isotope, so this crystal is radioactive."], "values": {"formation_energy_eV_per_atom": -0.857, "energy_above_hull_meV_per_atom": 0, "cohesive_energy_eV_per_atom": 6.27, "band_gap_eV": 0.0, "states_at_fermi_level_per_eV_per_atom": 0.35, "unenhanced_sommerfeld_coefficient_mJ_per_K2_per_mol_of_atoms": 0.84, "density_g_per_cm3": 9.54, "volume_Å3_per_atom": 17.71, "magnetic_order": "none", "formation_energy_with_spin_orbit_eV_per_atom": -0.853, "band_gap_with_spin_orbit_eV": 0.0, "states_at_fermi_level_with_spin_orbit_per_eV_per_atom": 0.34, "dimensions_of_bonding": 3, "is_polar": true, "nearest_neighbours_Å": {"Ir–Si": 2.38, "Th–Si": 3.12}, "neighbours": {"Th": "12 Si (4 at 3.12, 4 at 3.14 and 4 at 3.35 Å) and 5 Ir (1 at 3.33 and 4 at 3.38 Å) [1 more Si at 4.01 Å]", "Ir": "5 Si at 2.38 Å and 5 Th (1 at 3.33 and 4 at 3.38 Å)", "Si1": "1 Ir at 2.38 Å, 4 Si at 2.57 Å and 4 Th at 3.14 Å", "Si2": "2 Ir at 2.38 Å, 2 Si at 2.57 Å and 4 Th (2 at 3.12 and 2 at 3.35 Å) [4 more Si at 3.02 Å]"}, "lowest_mixture_of_other_formulas": [{"formula": "ThIrSi2", "space_group": "Cmcm", "share_of_atoms": 0.8, "formation_energy_eV_per_atom": -1.052, "structure_is_by_analogy": true}, {"formula": "Si", "share_of_atoms": 0.2}], "energy_above_that_mixture_meV_per_atom": -16}, "measured": ["Measured: band gap 0 eV (tI10, a metal, no gap)."], "structure": {"cell": {"a": 4.269, "c": 9.719}, "sites": [["Th", "2a", 0, 0, 0], ["Ir", "2a", 0, 0, 0.3429], ["Si", "2a", 0, 0, 0.5875], ["Si", "4b", 0, 0.5, 0.234]], "relaxed_in": "r²SCAN", "before_relaxation": {"source": "a calculated one from the Materials Project", "space_group": "I4mm", "cell": {"a": 4.272, "c": 9.708}, "sites": [["Th", "2a", 0, 0, 0], ["Ir", "2a", 0, 0, 0.3437], ["Si", "2a", 0, 0, 0.5887], ["Si", "4b", 0, 0.5, 0.2344]]}}, "notes_on_the_results": {"notes": ["The relaxed crystal is itself among the listed phases, one from the Materials Project, and the Materials Project or the COD lists a sample in its space group.", "No lower state came from starting with parallel or opposed spins."]}, "run_times": {"relaxation_and_ground_state": ["Our DFT code, r²SCAN single point, 11 runs: from 8 s (5 atoms, 400 k-points, light settings) to 22 s (10 atoms, 216 k-points, spin-polarised, light settings) on 4 vCPUs (AMD EPYC), summing to 2.1 min.", "Our DFT code, r²SCAN single point (10 atoms, 256 k-points, spin-polarised, light settings): 17 s on 16 vCPUs (AMD EPYC).", "Our DFT code, r²SCAN relaxation (5 atoms, 512 k-points, 5 steps): 12 s on 4 vCPUs (AMD EPYC).", "Our DFT code, r²SCAN single point with band energies (5 atoms, 512 k-points, bands at 210 k-points): 15 s on 4 vCPUs (AMD EPYC).", "Our DFT code, r²SCAN single point with density of states (5 atoms, 243 k-points, 1,944-point k-mesh for the density of states): 11 s on 4 vCPUs (AMD EPYC).", "Our DFT code, r²SCAN+SOC single point with density of states (5 atoms, 243 k-points, 1,944-point k-mesh for the density of states): 14 s on 16 vCPUs (AMD EPYC).", "Together these used 19 vCPU-minutes."]}}